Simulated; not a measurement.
{"formula": "FeZnSb2", "space_group": "P-3m1", "property": "magnetic moments under pressure", "method": {"name": "r²SCAN, from cells of slightly less and more volume with the shape and atoms relaxed, at 0 K", "program": "dft", "known_error": "In our tests of r²SCAN on three strongly magnetic metals, the net moment's fall with pressure was within 12% of the measured one in two of them, but three times too small in YFe₂, and in 29 crystals whose d ln m/d ln V was 1 or more, another meta-GGA found no magnetic order in half, and typically differed by a factor of two in the rest."}, "notes": ["The values leave out spin–orbit coupling.", "The remaining notes are on the crystal's structure and ground state.", "r²SCAN puts the magnetic metals Cr, Fe and Co too low in energy beside many of their compounds, so one that has been made can seem unstable, most of all where that element is among its competing phases.", "A non-collinear magnetic order, of which none was calculated, may be lower.", "r²SCAN can give a metal moments that are too large, or that the real one lacks, and can choose the wrong order."], "caution": "The crystal's structure or ground state is in some doubt; see the notes after the results.", "values": {"log_moment_slope_with_log_volume": 1.12, "hydrostatic_bulk_modulus_GPa": 65.4}, "structure": {"cell": {"a": 4.291, "c": 5.183}, "sites": [["Fe", "1a", 0, 0, 0], ["Zn", "1b", 0, 0, 0.5], ["Sb", "2d", "1/3", "2/3", 0.2156]], "relaxed_in": "r²SCAN", "starting_structure": "a calculated one from the Materials Project"}, "ground_state": {"method": "r²SCAN", "program": "dft", "energy_above_hull_meV_per_atom": 150, "magnetic_order": "antiferromagnetic"}, "notes_on_the_results": {"notes": ["With 2% less and more volume (steps of 0.02 in ln V), and the shape and atoms relaxed, in the same magnetic order, the pressure changes by +1.35 and −1.26 GPa, which is a bulk modulus of 65.4 GPa. Each 1% of volume changes a by 0.33% and c by 0.34%.", "The integral of the spin density's size, which is 0.75 μB per atom, changes by −2.36% when squeezed and by +2.13% when stretched, so d ln m/d ln V is 1.12.", "The remaining notes are on the crystal's structure and ground state.", "In its magnetic order, a distortion strains the crystal by up to 0.8%, which is averaged out in the structure that is given."]}, "run_times": {"this_property": ["r²SCAN relaxation in a fixed cell, 9 runs (8 atoms, 540 k-points, spin-polarised): from 18 s (2 steps) to 62 s (3 steps) on 16 vCPUs, summing to 4.6 min."]}}